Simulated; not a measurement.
{"formula": "Ta2VTe6", "space_group": "C2/m", "property": "plasma frequency and Fermi velocity", "method": {"name": "r²SCAN+rVV10", "program": "The DFT code and BoltzTraP2 26.3.1", "known_error": "In our tests on 28 metals, its plasma frequencies missed the measured ones by 13% in the median and were mostly too high, most of all in the magnets Fe and FeSn, at 1.7 and 2.6 times the measured."}, "notes": ["BoltzTraP2 interpolated the bands from 10693 irreducible k-points. The sums over the Fermi surface are at 300 K, without spin–orbit coupling, averaged over magnetic domains. The plasma frequency is Drude's, unscreened. All electrons are taken to have one mean free path λ, which isn't calculated. Correlations that make electrons heavier are left out.", "These are the figures of the magnetic order that is given, and can change much with that order.", "The remaining notes are on the crystal's structure and ground state.", "r²SCAN+rVV10 can give a metal moments that are too large, or that the real one lacks, and can choose the wrong order."], "caution": "The crystal's structure or ground state is in some doubt; see the notes after the results.", "structure": {"cell": {"a": 17.636, "b": 3.711, "c": 8.206, "beta": 110.09}, "sites": [["Ta", "4i", 0.3494, 0, 0.6914], ["V", "2a", 0, 0, 0], ["Te", "4i", 0.1653, 0, 0.0711], ["Te", "4i", 0.173, 0, 0.5776], ["Te", "4i", 0.4928, 0, 0.25]], "relaxed_in": "r²SCAN+rVV10", "starting_structure": "a calculated one from the Alexandria database"}, "values": {"plasma_frequency_eV": 1.79, "rms_fermi_velocity_1e5_m_per_s": 3.64, "resistivity_times_mean_free_path_1e-16_ohm_m2": 60.6, "lowest_plasma_frequency_eV": 0.6, "highest_plasma_frequency_eV": 2.67, "resistivity_times_mean_free_path_along_best_axis_1e-16_ohm_m2": 28.4, "resistivity_times_mean_free_path_along_worst_axis_1e-16_ohm_m2": 384}, "ground_state": {"method": "r²SCAN+rVV10", "program": "dft", "energy_above_hull_meV_per_atom": 32, "magnetic_order": "antiferromagnetic"}, "notes_on_the_results": {"notes": ["The plasma frequency is 2.67 eV along b, 1.47 at 27° from [101] and 0.60 at 15° from [10−1], with a root mean square of 1.79. On their own k-mesh, these sums have 0.26 states per eV and atom at the Fermi level.", "The resistivity times λ is 28.4 × 10⁻¹⁶ Ω m² along b, 85.2 at 27° from [101] and 384 at 14° from [10−1], with a harmonic mean of 60.6.", "The remaining notes are on the crystal's structure and ground state.", "In its magnetic order, a distortion shifts atoms by up to 0.01 Å, which is averaged out in the structure that is given."]}, "run_times": {"this_property": ["r²SCAN+rVV10 single point with band energies, 44 runs (18 atoms, 210 k-points, spin-polarised): from 78 s (bands at 293 k-points) to 4.3 min (bands at 510 k-points) on 16 vCPUs (AMD EPYC), summing to 2.1 h.", "BoltzTraP2, band interpolation and Boltzmann transport, 4 runs (18 atoms): from 4 s (10 bands, 88 irreducible k-points) to 17 s (12 bands, 1,756 irreducible k-points) on 4 vCPUs (AMD EPYC), summing to 30 s.", "BoltzTraP2, band interpolation and Boltzmann transport, 2 runs (18 atoms, 12 bands): 50 s (4,988 irreducible k-points) and 4.5 min (10,693 irreducible k-points) on 32 vCPUs (AMD EPYC).", "Together these used 37 vCPU-hours."]}}